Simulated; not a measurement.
{"formula": "ScPd", "space_group": "Pm-3m", "property": "relaxed structure and ground state", "method": {"name": "RPBE", "program": "dft", "in_general": "The crystal is relaxed with density functional theory in a plane-wave PAW code, using RPBE, a GGA functional, with spin. DFT starts from a learned potential's guess (PET-MAD or PET-OMat) where that lies near the starting structure, and from the starting structure too where the guess goes far. A few collinear magnetic orders are tried wherever a moment survives, and the relaxation keeps the starting symmetry unless such an order lowers it. All this is at 0 K, for perfectly ordered crystals, without zero-point energy, spin–orbit coupling, a Hubbard U or long-range dispersion forces."}, "structure": {"cell": {"a": 3.348}, "sites": [["Sc", "1a", 0, 0, 0], ["Pd", "1b", 0.5, 0.5, 0.5]], "relaxed_in": "RPBE", "starting_structure": "a measured one from the Crystallography Open Database", "before_relaxation": {"space_group": "Pm-3m", "cell": {"a": 3.283}, "sites": [["Sc", "1a", 0, 0, 0], ["Pd", "1b", 0.5, 0.5, 0.5]]}}, "values": {"volume_Å3_per_atom": 18.76, "density_g_per_cm3": 6.7, "formation_energy_eV_per_atom": -0.876, "band_gap_eV": 0.0, "magnetic_order": "none"}, "measured": ["Measured at an unlisted temperature: a = 3.283 Å (Transactions of the Metallurgical Society of AIME 224, 1082, 1962; COD 1523179). The relaxed volume is 6.1% larger."], "notes_on_the_results": {"notes": ["Relaxed ScPd: space group Pm-3m, 2 atoms in the primitive cell, 18.76 Å³ per atom, 6.70 g/cm³", "Neighbours: Sc has 8 Pd at 2.90 Å and 6 Sc at 3.35 Å. Pd has 8 Sc at 2.90 Å and 6 Pd at 3.35 Å.", "Formation energy: −0.876 eV per atom, from hcp Sc (space group P6_3/mmc, ferromagnetic in RPBE, unlike the real metal) and fcc Pd (space group Fm-3m, ferromagnetic in RPBE, unlike the real metal).", "Magnetism: no moments. No lower state came from starting with parallel or opposed spins.", "Band gap (RPBE): none, so it is a metal. The density of states at the Fermi level, averaged over about 0.1 eV, is 0.68 per eV per atom."]}, "run_times": {"this_calculation": ["RPBE single point, 9 runs: from 1 s (2 atoms, 256 k-points, spin-polarised) to 8 s (4 atoms, 1,024 k-points, spin-polarised, light settings) on 4 vCPUs (AMD EPYC), summing to 22 s.", "RPBE relaxation, 2 runs (2 atoms): 6 s (2,916 k-points, 6 steps) and 6 s (5,488 k-points, 4 steps) on 4 vCPUs (AMD EPYC).", "RPBE single point with band energies (2 atoms, 1,372 k-points, bands at 204 k-points): 2 s on 4 vCPUs (AMD EPYC).", "Together these used 2.4 vCPU-minutes."]}}